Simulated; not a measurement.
{"formula": "CrFePd6", "space_group": "P4/mmm", "property": "magnetic moments under pressure", "method": {"name": "r²SCAN, from cells of slightly less and more volume with the shape and atoms relaxed, at 0 K", "program": "dft", "known_error": "In our tests of r²SCAN on three strongly magnetic metals, the net moment's fall with pressure was within 12% of the measured one in two of them, but three times too small in YFe₂, and in 29 crystals whose d ln m/d ln V was 1 or more, another meta-GGA found no magnetic order in half, and typically differed by a factor of two in the rest."}, "notes": ["The remaining notes are on the crystal's structure and ground state.", "r²SCAN puts the magnetic metals Cr, Fe and Co too low in energy beside many of their compounds, so one that has been made can seem unstable, most of all where that element is among its competing phases.", "r²SCAN can give a metal moments that are too large, or that the real one lacks, and can choose the wrong order."], "caution": "The crystal's structure or ground state is in some doubt; see the notes after the results.", "values": {"log_moment_slope_with_log_volume": 0.48, "hydrostatic_bulk_modulus_GPa": 173}, "structure": {"cell": {"a": 3.89, "c": 7.722}, "sites": [["Cr", "1a", 0, 0, 0], ["Fe", "1b", 0, 0, 0.5], ["Pd", "1c", 0.5, 0.5, 0], ["Pd", "1d", 0.5, 0.5, 0.5], ["Pd", "4i", 0, 0.5, 0.2551]], "relaxed_in": "r²SCAN", "starting_structure": "a calculated one from the Alexandria database"}, "ground_state": {"method": "r²SCAN", "program": "dft", "energy_above_hull_meV_per_atom": 16, "magnetic_order": "antiferromagnetic"}, "notes_on_the_results": {"notes": ["With 2% less and more volume (steps of 0.02 in ln V), and the shape and atoms relaxed, in the same magnetic order, the pressure changes by +3.64 and −3.28 GPa, which is a bulk modulus of 173 GPa. Each 1% of volume changes a by 0.34% and c by 0.32%.", "The integral of the spin density's size, which is 1.11 μB per atom, changes by −0.97% when squeezed and by +0.93% when stretched, so d ln m/d ln V is 0.48.", "The remaining notes are on the crystal's structure and ground state.", "In its magnetic order, a distortion shifts atoms by up to 0.03 Å, which is averaged out in the structure that is given."]}, "run_times": {"this_property": ["r²SCAN relaxation in a fixed cell, 5 runs (32 atoms, 196 k-points, spin-polarised): from 43 s (1 step) to 2.3 min (3 steps) on 16 vCPUs, summing to 6.5 min."]}}